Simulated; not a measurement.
{"formula": "La2Ni4Zn5", "space_group": "Fmmm", "property": "Bader charges", "method": {"name": "r²SCAN, with Bader's analysis of the density", "program": "our DFT code", "known_error": "In our tests on over 100 crystals, our DFT code's and VASP's mean charges of an element differed by 0.01 e in the median, and by about 0.3 e at most, in perchlorates, where our DFT code's match a calculation with all the electrons."}, "notes": ["Sites are numbered by element in the order of the structure's list, and are given only where an element's atoms differ by 0.05 e or more.", "A Bader charge is not an oxidation state: in a salt it's usually smaller, and in an alloy it also counts how the atoms share the space.", "Our own script averages the atoms' charges, and gives any maximum of the density on a bond between two like atoms of a non-metal or metalloid to those atoms.", "Electrons between the atoms, as in an electride, count as an atom's unless the density has a maximum there."], "structure": {"cell": {"a": 5.11, "b": 9.269, "c": 15.572}, "sites": [["La", "8i", 0, 0, 0.3564], ["Ni", "16m", 0, 0.1557, 0.1266], ["Zn", "4a", 0, 0, 0], ["Zn", "8e", 0.25, 0.25, 0], ["Zn", "8f", 0.25, 0.25, 0.25]], "relaxed_in": "r²SCAN", "starting_structure": "a calculated one from the Alexandria database"}, "values": {"mean_charges_e": {"La": 1.41, "Ni": -0.55, "Zn": -0.13}, "charges_of_unlike_sites_e": {"Zn1": -0.09, "Zn2": -0.07, "Zn3": -0.2}, "mean_basin_volumes_Å3": {"La": 21.9, "Ni": 15.8, "Zn": 15.4}}, "ground_state": {"method": "r²SCAN", "program": "our DFT code", "energy_above_hull_meV_per_atom": 51, "magnetic_order": "none"}, "run_times": {"this_property": ["Our DFT code, r²SCAN single point with Bader charges (11 atoms, 480 k-points): 70 s on 4 vCPUs (AMD EPYC)."]}}